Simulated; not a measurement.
{"material": "amorphous Sc₂O₃ on InP", "family": "amorphous insulators on silicon, germanium and other cubic channels", "design": {"channel": "InP", "host": "Sc", "guest": "Sc", "share": 0.4, "nitrogen": 0}, "what": "one periodic stack of amorphous Sc₂O₃ and InP(001), with two interfaces", "formula": "In48Sc58O99P40", "method": "A stack is periodic, with two abrupt interfaces on InP(001), and has no native oxide, interlayer, hydrogen or fixed charge. Both of the channel's faces end in In. The insulator has just enough extra anions to take the electrons of the faces' cut bonds. The insulator was melted and quenched between the faces by the learned potential PET-MAD, with every mass set to 25 u, under restraints that keep the channel whole, its back bonds free of anions, the anions apart and the film unpolarised. Then r²SCAN relaxed it for up to about eight steps at one k-point, with the channel's inner planes held, and lined up the two sides by the potentials at their atoms. The insulator's edges are medians over 6 cells of the glass alone, which PET-MAD quenched and r²SCAN relaxed. They are from PBE0 with 1/ε∞ of exact exchange, in one snapshot of PET-MAD's zero-point and 300 K vibrations. The channel's edges are HSE06's at r²SCAN's lattice, with the valence edge raised as spin–orbit coupling raises r²SCAN's. The code is our DFT code, but for the channel's lattice and spin–orbit shift and the glass's ε∞, which are VASP's.", "check_against_measurements": {"summary": "This method failed its check, against internal photoemission from one group on 12 channels and photoemission from seven groups on silicon. Between channels, a change in the insulator's conduction edge over the channel's valence edge was 0.68 eV off (root mean square), where 0.5 was allowed and predicting no change gives 0.70. A change of insulator was 0.69 eV off for electrons, against 0.64, and 0.87 for holes, against 0.92. Without silica, both were about twice as far off as predicting no change. Against internal photoemission, the conduction edges of insulators other than silica lay 0.5 eV too low on silicon, on average, and 0.5 eV too high on germanium. Barriers for holes were 0.7 eV too high on average, and Al₂O₃'s and HfO₂'s on silicon 0.9 to 2.3 eV too high. Nine of the alloy channels weren't compared, SiGe among them. The channel's gap, which the barrier for electrons subtracts, is unchecked, as are the density, the permittivity and the bonds.", "properties": {}}, "caveats": ["The potential feels no long-range field, and it sets where the ions near the interface end up, and so the interface's dipole. Melting eight pairs again in r²SCAN moved their mean barriers by up to 0.7 eV, and the standard errors leave that out.", "A stack has a gap if r²SCAN gives it over 0.3 eV at its one k-point. The others are averaged in, and the mean is unsound if they are the majority.", "By our own rule, a cell is partly crystallised if its cations' strongest Bragg peak is over half a perfect crystal's. Glassy ones have 0.15 to 0.4 of it, and some lie between.", "The hybrid's gaps of these glasses can miss those of real films by about 2 eV either way. Silica's is 9.9 eV against a measured 8.9 (Afanas'ev and Stesmans, 2000)."], "this_stack": {"electron_barrier_ev": 2.529, "hole_barrier_ev": 1.918, "r2scan_gap_at_one_k_point_ev": 1.627}, "mean_of_all_stacks": {"electron_barrier_ev": 2.495, "hole_barrier_ev": 1.953, "percent_with_a_gap": 100.0}, "partly_crystallised": false, "strongest_bragg_peak_of_the_cations": 0.207, "mean_atom_of_the_channel_faces": {"bonds_to_insulator_anions": 2.25, "bonds_to_insulator_cations": 0.375, "bonds_along_the_face": 0.0, "share_with_under_four_bonds": 0.062}, "largest_force_left_ev_angstrom": 0.05, "quench_ps": 13.8, "structure_from_learned_potential": {"lattice_angstrom": [[11.81, 0.0, 0.0], [0.0, 11.81, 0.0], [0.0, 0.0, 32.018]], "sites_fractional": [["In", 0.9605, 0.0207, 0.4814], ["In", 0.2634, 0.2721, 0.4755], ["In", 0.9782, 0.4723, 0.4604], ["In", 0.2745, 0.7819, 0.4547], ["In", 0.5033, 0.0012, 0.4499], ["In", 0.7207, 0.2472, 0.4721], ["In", 0.4715, 0.5013, 0.4624], ["In", 0.7733, 0.7523, 0.4638], ["P", 0.1293, 0.369, 0.4193], ["P", 0.3676, 0.139, 0.4167], ["P", 0.1123, 0.8921, 0.4227], ["P", 0.37, 0.6309, 0.4119], ["P", 0.6128, 0.3792, 0.4211], ["P", 0.8632, 0.1331, 0.4215], ["P", 0.6341, 0.8627, 0.4142], ["P", 0.8828, 0.6226, 0.4158], ["In", 0.998, 0.246, 0.372], ["In", 0.2458, 0.0035, 0.3716], ["In", 0.0086, 0.7575, 0.3708], ["In", 0.2442, 0.4974, 0.3694], ["In", 0.4983, 0.2516, 0.3696], ["In", 0.754, 0.0012, 0.3709], ["In", 0.5024, 0.7506, 0.3674], ["In", 0.7463, 0.4983, 0.3709], ["P", 0.125, 0.125, 0.3227], ["P", 0.375, 0.375, 0.3227], ["P", 0.125, 0.625, 0.3227], ["P", 0.375, 0.875, 0.3227], ["P", 0.625, 0.125, 0.3227], ["P", 0.875, 0.375, 0.3227], ["P", 0.625, 0.625, 0.3227], ["P", 0.875, 0.875, 0.3227], ["In", 0.0, 0.0, 0.2766], ["In", 0.25, 0.25, 0.2766], ["In", 0.0, 0.5, 0.2766], ["In", 0.25, 0.75, 0.2766], ["In", 0.5, 0.0, 0.2766], ["In", 0.75, 0.25, 0.2766], ["In", 0.5, 0.5, 0.2766], ["In", 0.75, 0.75, 0.2766], ["P", 0.125, 0.375, 0.2305], ["P", 0.375, 0.125, 0.2305], ["P", 0.125, 0.875, 0.2305], ["P", 0.375, 0.625, 0.2305], ["P", 0.625, 0.375, 0.2305], ["P", 0.875, 0.125, 0.2305], ["P", 0.625, 0.875, 0.2305], ["P", 0.875, 0.625, 0.2305], ["In", 0.0, 0.25, 0.1844], ["In", 0.25, 0.0, 0.1844], ["In", 0.0, 0.75, 0.1844], ["In", 0.25, 0.5, 0.1844], ["In", 0.5, 0.25, 0.1844], ["In", 0.75, 0.0, 0.1844], ["In", 0.5, 0.75, 0.1844], ["In", 0.75, 0.5, 0.1844], ["P", 0.125, 0.125, 0.1383], ["P", 0.375, 0.375, 0.1383], ["P", 0.125, 0.625, 0.1383], ["P", 0.375, 0.875, 0.1383], ["P", 0.625, 0.125, 0.1383], ["P", 0.875, 0.375, 0.1383], ["P", 0.625, 0.625, 0.1383], ["P", 0.875, 0.875, 0.1383], ["In", 0.0056, 0.9911, 0.0926], ["In", 0.2564, 0.2464, 0.0898], ["In", 0.0009, 0.4974, 0.0925], ["In", 0.2527, 0.7489, 0.0898], ["In", 0.5008, 0.9961, 0.0912], ["In", 0.7517, 0.2526, 0.0929], ["In", 0.4959, 0.5046, 0.0923], ["In", 0.752, 0.753, 0.0894], ["P", 0.1307, 0.3796, 0.046], ["P", 0.3779, 0.1118, 0.0423], ["P", 0.1137, 0.8579, 0.042], ["P", 0.3921, 0.6384, 0.0413], ["P", 0.6136, 0.3687, 0.0488], ["P", 0.8945, 0.1322, 0.0486], ["P", 0.6278, 0.8818, 0.0381], ["P", 0.8742, 0.6161, 0.0447], ["In", 0.0319, 0.2379, 0.9994], ["In", 0.2319, 0.9953, 0.0], ["In", 0.0195, 0.6981, 0.994], ["In", 0.2665, 0.5008, 0.0017], ["In", 0.5114, 0.237, 0.996], ["In", 0.735, 0.0514, 0.0083], ["In", 0.5248, 0.7414, 0.9855], ["In", 0.7241, 0.501, 0.0048], ["O", 0.8939, 0.5366, 0.6001], ["O", 0.1485, 0.4247, 0.7437], ["O", 0.948, 0.2802, 0.9467], ["O", 0.7698, 0.5028, 0.6777], ["Sc", 0.7049, 0.9601, 0.5329], ["Sc", 0.3406, 0.1715, 0.7065], ["O", 0.7148, 0.0664, 0.6532], ["O", 0.4719, 0.1817, 0.9309], ["O", 0.0434, 0.1543, 0.6927], ["O", 0.5978, 0.428, 0.8067], ["O", 0.2722, 0.9404, 0.5571], ["O", 0.3983, 0.713, 0.5899], ["Sc", 0.3685, 0.6587, 0.716], ["Sc", 0.7852, 0.6197, 0.9213], ["O", 0.3942, 0.3297, 0.8286], ["Sc", 0.027, 0.4535, 0.7889], ["Sc", 0.5156, 0.1784, 0.5395], ["O", 0.587, 0.9615, 0.8716], ["O", 0.7044, 0.3063, 0.6286], ["O", 0.9524, 0.1602, 0.7879], ["O", 0.6133, 0.0954, 0.4903], ["Sc", 0.3459, 0.5544, 0.5469], ["Sc", 0.1628, 0.08, 0.9064], ["O", 0.3614, 0.3533, 0.9886], ["Sc", 0.2763, 0.3551, 0.7774], ["O", 0.8546, 0.3608, 0.4902], ["O", 0.5073, 0.6068, 0.8543], ["O", 0.1494, 0.1314, 0.9716], ["O", 0.5969, 0.8978, 0.6755], ["Sc", 0.0157, 0.7932, 0.6616], ["O", 0.8221, 0.9756, 0.8308], ["O", 0.9518, 0.6753, 0.9324], ["O", 0.4918, 0.6051, 0.5158], ["O", 0.1456, 0.826, 0.6137], ["O", 0.486, 0.2217, 0.5992], ["Sc", 0.8705, 0.3711, 0.6397], ["Sc", 0.8184, 0.4841, 0.5434], ["O", 0.7737, 0.5563, 0.8629], ["O", 0.9944, 0.5931, 0.7318], ["O", 0.7475, 0.7814, 0.7286], ["O", 0.526, 0.4054, 0.6605], ["O", 0.8617, 0.3386, 0.5742], ["Sc", 0.9809, 0.2782, 0.5327], ["Sc", 0.8285, 0.6303, 0.7201], ["Sc", 0.6033, 0.6079, 0.8009], ["O", 0.2666, 0.0046, 0.864], ["O", 0.261, 0.7324, 0.5187], ["Sc", 0.0346, 0.3022, 0.8911], ["O", 0.2066, 0.2498, 0.8986], ["O", 0.396, 0.8903, 0.4812], ["O", 0.7614, 0.5867, 0.7745], ["Sc", 0.1062, 0.5072, 0.6921], ["O", 0.6555, 0.6331, 0.9692], ["Sc", 0.0616, 0.4792, 0.5869], ["O", 0.8252, 0.9028, 0.4913], ["O", 0.04, 0.3974, 0.6499], ["O", 0.6317, 0.0772, 0.5717], ["O", 0.4247, 0.8233, 0.8431], ["O", 0.1059, 0.182, 0.5014], ["Sc", 0.7628, 0.1961, 0.5827], ["Sc", 0.6646, 0.349, 0.6887], ["O", 0.8715, 0.3094, 0.8716], ["O", 0.4575, 0.7893, 0.9289], ["Sc", 0.3416, 0.2875, 0.9324], ["O", 0.0828, 0.825, 0.7155], ["Sc", 0.3655, 0.4065, 0.6481], ["O", 0.4104, 0.4526, 0.5903], ["O", 0.8532, 0.73, 0.6594], ["O", 0.2356, 0.1849, 0.7637], ["Sc", 0.5132, 0.9535, 0.8117], ["Sc", 0.7612, 0.6112, 0.628], ["O", 0.1512, 0.9798, 0.7755], ["Sc", 0.4962, 0.7898, 0.6381], ["O", 0.2008, 0.5709, 0.5813], ["O", 0.4115, 0.3046, 0.7425], ["O", 0.4914, 0.118, 0.6862], ["O", 0.15, 0.0808, 0.6056], ["O", 0.5833, 0.8414, 0.5352], ["O", 0.878, 0.1258, 0.537], ["O", 0.2276, 0.9326, 0.9401], ["O", 0.1256, 0.3483, 0.8234], ["O", 0.8731, 0.3847, 0.7843], ["Sc", 0.2421, 0.6736, 0.6301], ["O", 0.0097, 0.6076, 0.8174], ["Sc", 0.5401, 0.0772, 0.6279], ["Sc", 0.281, 0.0563, 0.8052], ["Sc", 0.6173, 0.6733, 0.5498], ["O", 0.3767, 0.9594, 0.7702], ["O", 0.4965, 0.1224, 0.8219], ["Sc", 0.5315, 0.2711, 0.7871], ["O", 0.8089, 0.9287, 0.5822], ["O", 0.0885, 0.6374, 0.652], ["O", 0.2892, 0.5197, 0.8128], ["Sc", 0.0792, 0.1192, 0.7518], ["Sc", 0.2638, 0.9561, 0.6301], ["O", 0.0189, 0.1262, 0.8798], ["O", 0.5158, 0.6838, 0.6869], ["O", 0.267, 0.2714, 0.6622], ["O", 0.4326, 0.9462, 0.6136], ["Sc", 0.4079, 0.8399, 0.5417], ["O", 0.6555, 0.7452, 0.6118], ["Sc", 0.7961, 0.9099, 0.7727], ["O", 0.6293, 0.3219, 0.8843], ["O", 0.0527, 0.9627, 0.5359], ["O", 0.2604, 0.0199, 0.6878], ["O", 0.3186, 0.7874, 0.6755], ["Sc", 0.1068, 0.6262, 0.9058], ["O", 0.1005, 0.3093, 0.5774], ["O", 0.8348, 0.2791, 0.6943], ["Sc", 0.9547, 0.0173, 0.5886], ["O", 0.1093, 0.466, 0.8965], ["O", 0.2871, 0.5438, 0.6763], ["Sc", 0.3159, 0.8524, 0.895], ["Sc", 0.1504, 0.8289, 0.5504], ["Sc", 0.5634, 0.7634, 0.8769], ["O", 0.3446, 0.1699, 0.5229], ["O", 0.6726, 0.7591, 0.8211], ["Sc", 0.8721, 0.1395, 0.8443], ["Sc", 0.7465, 0.9402, 0.8832], ["Sc", 0.781, 0.2879, 0.9273], ["O", 0.9299, 0.9477, 0.6489], ["O", 0.6821, 0.1923, 0.9774], ["Sc", 0.2011, 0.0974, 0.545], ["O", 0.4777, 0.6803, 0.7674], ["O", 0.3389, 0.4281, 0.4977], ["Sc", 0.7592, 0.8823, 0.6406], ["Sc", 0.5807, 0.149, 0.8807], ["O", 0.8098, 0.0507, 0.7328], ["O", 0.9204, 0.1698, 0.6188], ["O", 0.2301, 0.7143, 0.8736], ["O", 0.7505, 0.1108, 0.8978], ["Sc", 0.0624, 0.7222, 0.7681], ["O", 0.6422, 0.296, 0.5393], ["O", 0.7248, 0.78, 0.905], ["Sc", 0.1094, 0.228, 0.6381], ["O", 0.643, 0.2347, 0.736], ["O", 0.3724, 0.4308, 0.9042], ["O", 0.6711, 0.5239, 0.5809], ["Sc", 0.2444, 0.4178, 0.8611], ["O", 0.9164, 0.7921, 0.7842], ["Sc", 0.5873, 0.7977, 0.7277], ["Sc", 0.5707, 0.3817, 0.596], ["Sc", 0.8183, 0.2346, 0.7588], ["Sc", 0.7591, 0.3889, 0.8329], ["Sc", 0.5021, 0.4308, 0.8634], ["Sc", 0.8417, 0.6682, 0.8202], ["Sc", 0.883, 0.1068, 0.6766], ["Sc", 0.2418, 0.8926, 0.7313], ["O", 0.7796, 0.4517, 0.9468], ["O", 0.2491, 0.7271, 0.7632], ["O", 0.7295, 0.2213, 0.8133], ["O", 0.6188, 0.9471, 0.7622], ["O", 0.0001, 0.4804, 0.5265], ["O", 0.7541, 0.6397, 0.5149], ["Sc", 0.6373, 0.062, 0.7128], ["O", 0.1614, 0.6154, 0.9676], ["Sc", 0.3389, 0.6787, 0.8182]]}, "structure_after_r2scan": {"lattice_angstrom": [[11.81, 0.0, 0.0], [0.0, 11.81, 0.0], [0.0, 0.0, 32.018]], "sites_fractional": [["In", 0.9554, 0.0235, 0.4822], ["In", 0.2573, 0.2667, 0.4751], ["In", 0.9722, 0.4705, 0.4621], ["In", 0.2638, 0.7772, 0.4502], ["In", 0.4993, 0.998, 0.4479], ["In", 0.7158, 0.2446, 0.4735], ["In", 0.4655, 0.504, 0.4623], ["In", 0.7701, 0.7504, 0.4635], ["P", 0.1247, 0.3679, 0.4203], ["P", 0.3652, 0.1387, 0.4158], ["P", 0.1059, 0.8947, 0.421], ["P", 0.3667, 0.6279, 0.4096], ["P", 0.6106, 0.3806, 0.422], ["P", 0.8585, 0.1328, 0.4216], ["P", 0.6326, 0.8604, 0.4134], ["P", 0.8826, 0.6216, 0.416], ["In", 0.9951, 0.2441, 0.3727], ["In", 0.2447, 0.0019, 0.3713], ["In", 0.0068, 0.7562, 0.3705], ["In", 0.2407, 0.493, 0.3692], ["In", 0.4986, 0.2521, 0.37], ["In", 0.7531, 1.0, 0.3711], ["In", 0.501, 0.7491, 0.367], ["In", 0.7452, 0.4975, 0.3716], ["P", 0.125, 0.125, 0.3227], ["P", 0.375, 0.375, 0.3227], ["P", 0.125, 0.625, 0.3227], ["P", 0.375, 0.875, 0.3227], ["P", 0.625, 0.125, 0.3227], ["P", 0.875, 0.375, 0.3227], ["P", 0.625, 0.625, 0.3227], ["P", 0.875, 0.875, 0.3227], ["In", 0.0, 0.0, 0.2766], ["In", 0.25, 0.25, 0.2766], ["In", 0.0, 0.5, 0.2766], ["In", 0.25, 0.75, 0.2766], ["In", 0.5, 0.0, 0.2766], ["In", 0.75, 0.25, 0.2766], ["In", 0.5, 0.5, 0.2766], ["In", 0.75, 0.75, 0.2766], ["P", 0.125, 0.375, 0.2305], ["P", 0.375, 0.125, 0.2305], ["P", 0.125, 0.875, 0.2305], ["P", 0.375, 0.625, 0.2305], ["P", 0.625, 0.375, 0.2305], ["P", 0.875, 0.125, 0.2305], ["P", 0.625, 0.875, 0.2305], ["P", 0.875, 0.625, 0.2305], ["In", 0.0, 0.25, 0.1844], ["In", 0.25, 0.0, 0.1844], ["In", 0.0, 0.75, 0.1844], ["In", 0.25, 0.5, 0.1844], ["In", 0.5, 0.25, 0.1844], ["In", 0.75, 0.0, 0.1844], ["In", 0.5, 0.75, 0.1844], ["In", 0.75, 0.5, 0.1844], ["P", 0.125, 0.125, 0.1383], ["P", 0.375, 0.375, 0.1383], ["P", 0.125, 0.625, 0.1383], ["P", 0.375, 0.875, 0.1383], ["P", 0.625, 0.125, 0.1383], ["P", 0.875, 0.375, 0.1383], ["P", 0.625, 0.625, 0.1383], ["P", 0.875, 0.875, 0.1383], ["In", 0.0055, 0.991, 0.0922], ["In", 0.2574, 0.2449, 0.0894], ["In", 0.0019, 0.4963, 0.0925], ["In", 0.2539, 0.748, 0.0895], ["In", 0.501, 0.996, 0.0906], ["In", 0.7521, 0.2519, 0.0926], ["In", 0.4975, 0.5033, 0.0917], ["In", 0.7522, 0.7526, 0.0893], ["P", 0.1317, 0.3784, 0.0457], ["P", 0.3787, 0.1117, 0.0412], ["P", 0.1136, 0.8564, 0.0421], ["P", 0.3949, 0.6391, 0.0408], ["P", 0.6134, 0.3658, 0.0479], ["P", 0.8948, 0.1334, 0.0482], ["P", 0.6289, 0.8814, 0.0376], ["P", 0.8736, 0.6142, 0.0451], ["In", 0.0313, 0.2383, 0.9981], ["In", 0.2313, 0.994, 0.9995], ["In", 0.0196, 0.6964, 0.9949], ["In", 0.2697, 0.4991, 0.0024], ["In", 0.5122, 0.2356, 0.9938], ["In", 0.7346, 0.0526, 0.0081], ["In", 0.5269, 0.7419, 0.984], ["In", 0.7243, 0.4999, 0.0042], ["O", 0.8784, 0.5314, 0.6007], ["O", 0.1432, 0.4216, 0.7428], ["O", 0.9498, 0.2803, 0.9449], ["O", 0.7574, 0.497, 0.678], ["Sc", 0.6965, 0.9579, 0.5307], ["Sc", 0.3325, 0.1679, 0.706], ["O", 0.707, 0.0673, 0.6509], ["O", 0.4744, 0.1842, 0.929], ["O", 0.0343, 0.1496, 0.6895], ["O", 0.5946, 0.4283, 0.8049], ["O", 0.2704, 0.9252, 0.5536], ["O", 0.3833, 0.7136, 0.5888], ["Sc", 0.3591, 0.6566, 0.7146], ["Sc", 0.7865, 0.6195, 0.9211], ["O", 0.3897, 0.3335, 0.8274], ["Sc", 0.0224, 0.4524, 0.7876], ["Sc", 0.5085, 0.1722, 0.538], ["O", 0.5874, 0.9599, 0.8688], ["O", 0.6935, 0.3019, 0.627], ["O", 0.9474, 0.1579, 0.785], ["O", 0.6078, 0.0897, 0.489], ["Sc", 0.3332, 0.5489, 0.5449], ["Sc", 0.161, 0.0796, 0.9063], ["O", 0.3628, 0.3527, 0.9868], ["Sc", 0.2685, 0.3502, 0.7771], ["O", 0.8502, 0.3581, 0.4904], ["O", 0.5059, 0.6082, 0.8514], ["O", 0.1425, 0.1253, 0.9712], ["O", 0.5906, 0.8972, 0.6731], ["Sc", 0.0055, 0.784, 0.6586], ["O", 0.8211, 0.973, 0.8291], ["O", 0.9534, 0.6754, 0.9333], ["O", 0.4768, 0.6157, 0.5151], ["O", 0.1363, 0.8213, 0.6123], ["O", 0.4768, 0.2198, 0.5969], ["Sc", 0.8599, 0.3687, 0.6394], ["Sc", 0.8086, 0.4786, 0.5433], ["O", 0.7752, 0.5546, 0.8628], ["O", 0.9886, 0.5901, 0.7291], ["O", 0.7319, 0.7727, 0.7283], ["O", 0.5167, 0.4024, 0.6587], ["O", 0.851, 0.3326, 0.574], ["Sc", 0.9759, 0.2777, 0.5344], ["Sc", 0.8207, 0.6268, 0.72], ["Sc", 0.5999, 0.6079, 0.7979], ["O", 0.2616, 0.0011, 0.8632], ["O", 0.2522, 0.722, 0.5132], ["Sc", 0.0368, 0.3039, 0.8887], ["O", 0.2063, 0.2484, 0.8988], ["O", 0.3893, 0.883, 0.4755], ["O", 0.7599, 0.5809, 0.7749], ["Sc", 0.0983, 0.5031, 0.691], ["O", 0.6578, 0.6339, 0.969], ["Sc", 0.0506, 0.4864, 0.5895], ["O", 0.8204, 0.9018, 0.49], ["O", 0.0289, 0.3926, 0.6502], ["O", 0.622, 0.0724, 0.5705], ["O", 0.4227, 0.8241, 0.8417], ["O", 0.0966, 0.1736, 0.5021], ["Sc", 0.7558, 0.1878, 0.5834], ["Sc", 0.654, 0.3429, 0.6872], ["O", 0.872, 0.3084, 0.8701], ["O", 0.4607, 0.7887, 0.9271], ["Sc", 0.3437, 0.2901, 0.9301], ["O", 0.0789, 0.8144, 0.7112], ["Sc", 0.3562, 0.4032, 0.6471], ["O", 0.3987, 0.4507, 0.5892], ["O", 0.8403, 0.7246, 0.6583], ["O", 0.2244, 0.1802, 0.7631], ["Sc", 0.5034, 0.9592, 0.8106], ["Sc", 0.7448, 0.6056, 0.6285], ["O", 0.1366, 0.9711, 0.7726], ["Sc", 0.4845, 0.7909, 0.6359], ["O", 0.1889, 0.5782, 0.577], ["O", 0.4023, 0.3008, 0.7417], ["O", 0.4845, 0.119, 0.6854], ["O", 0.1466, 0.0778, 0.6024], ["O", 0.576, 0.8372, 0.5321], ["O", 0.8703, 0.1215, 0.5353], ["O", 0.2291, 0.9311, 0.9398], ["O", 0.1218, 0.3502, 0.824], ["O", 0.8697, 0.3814, 0.7827], ["Sc", 0.2343, 0.6712, 0.6282], ["O", 0.0056, 0.6079, 0.8145], ["Sc", 0.5312, 0.0761, 0.6272], ["Sc", 0.2604, 0.0475, 0.8039], ["Sc", 0.6123, 0.6704, 0.5486], ["O", 0.365, 0.9606, 0.7692], ["O", 0.498, 0.1271, 0.8214], ["Sc", 0.5249, 0.2723, 0.7861], ["O", 0.7992, 0.9264, 0.5805], ["O", 0.0758, 0.6246, 0.6458], ["O", 0.2835, 0.5223, 0.8105], ["Sc", 0.0705, 0.1139, 0.7482], ["Sc", 0.2547, 0.9518, 0.6297], ["O", 0.0205, 0.126, 0.8773], ["O", 0.5041, 0.6837, 0.6841], ["O", 0.2585, 0.2679, 0.6613], ["O", 0.4206, 0.9496, 0.616], ["Sc", 0.4009, 0.8189, 0.5337], ["O", 0.6447, 0.7427, 0.6096], ["Sc", 0.7838, 0.9035, 0.7723], ["O", 0.63, 0.3241, 0.8822], ["O", 0.0486, 0.9512, 0.5347], ["O", 0.2493, 0.0185, 0.6871], ["O", 0.3088, 0.7866, 0.6738], ["Sc", 0.1097, 0.6268, 0.9083], ["O", 0.0918, 0.3164, 0.5782], ["O", 0.8243, 0.2725, 0.6922], ["Sc", 0.9482, 0.009, 0.587], ["O", 0.1102, 0.468, 0.8966], ["O", 0.2769, 0.5427, 0.6745], ["Sc", 0.3161, 0.8514, 0.8944], ["Sc", 0.1468, 0.8161, 0.5489], ["Sc", 0.5639, 0.7646, 0.8743], ["O", 0.3379, 0.1612, 0.5204], ["O", 0.6729, 0.758, 0.8188], ["Sc", 0.8724, 0.1384, 0.8427], ["Sc", 0.7462, 0.9398, 0.8817], ["Sc", 0.7838, 0.288, 0.9265], ["O", 0.9215, 0.94, 0.6466], ["O", 0.6847, 0.193, 0.9759], ["Sc", 0.1976, 0.0803, 0.5421], ["O", 0.4719, 0.68, 0.7649], ["O", 0.3347, 0.4244, 0.4963], ["Sc", 0.7498, 0.8771, 0.6386], ["Sc", 0.5851, 0.151, 0.8785], ["O", 0.8015, 0.0436, 0.7308], ["O", 0.9134, 0.1614, 0.6164], ["O", 0.2312, 0.712, 0.8736], ["O", 0.7519, 0.1099, 0.896], ["Sc", 0.0556, 0.72, 0.7658], ["O", 0.6339, 0.2914, 0.5368], ["O", 0.7256, 0.7783, 0.9029], ["Sc", 0.1028, 0.2251, 0.6362], ["O", 0.636, 0.2315, 0.7356], ["O", 0.3728, 0.435, 0.9025], ["O", 0.6592, 0.5201, 0.5793], ["Sc", 0.2441, 0.4253, 0.8596], ["O", 0.9072, 0.787, 0.7796], ["Sc", 0.5744, 0.7978, 0.7256], ["Sc", 0.5596, 0.3773, 0.5945], ["Sc", 0.8119, 0.233, 0.7577], ["Sc", 0.7572, 0.3881, 0.832], ["Sc", 0.5023, 0.4334, 0.8618], ["Sc", 0.838, 0.6672, 0.8198], ["Sc", 0.8739, 0.101, 0.6748], ["Sc", 0.234, 0.8883, 0.7289], ["O", 0.7786, 0.4512, 0.9462], ["O", 0.244, 0.726, 0.7614], ["O", 0.7276, 0.2198, 0.8129], ["O", 0.6075, 0.9454, 0.7607], ["O", 0.9889, 0.4805, 0.528], ["O", 0.7472, 0.6349, 0.5133], ["Sc", 0.6305, 0.0602, 0.7117], ["O", 0.1626, 0.614, 0.9693], ["Sc", 0.3358, 0.6799, 0.8167]]}, "definitions": "The barrier for holes is the channel's valence edge less the insulator's, and that for electrons is the insulator's conduction edge less the channel's. By our own rule, the glass's valence edge passes over one filled level for every 20 anions, which in oxides usually puts it 0.2 to 0.7 eV under the highest, and with nitrogen can put it further. Its conduction edge passes over up to as many empty levels that are spread over fewer than ten atoms.", "run_times": ["r²SCAN and HSE06 on the channel's crystal in our DFT code (8 atoms): 28 s on 16 vCPUs (AMD EPYC).", "melt, quench and vibrations of the glass with PET-MAD, 6 runs (105 atoms): 959 to 2,937 s each on 4 vCPUs (AMD EPYC, Intel Xeon).", "r²SCAN relaxation of the glass in our DFT code, 6 runs (105 atoms): 75 to 466 s each on 16 vCPUs (AMD EPYC, Intel Xeon).", "levels of the glass in our DFT code, once with HSE06 and twice with dielectric-dependent PBE0, 6 runs (105 atoms): 253 to 497 s each on 16 vCPUs (AMD EPYC).", "melt and quench of the insulator on the channel with PET-MAD, 10 runs (245 atoms): 768 to 1,720 s each on 16 vCPUs (AMD EPYC, Intel Xeon).", "r²SCAN relaxation of the stack in our DFT code, 10 runs (245 atoms): 176 to 704 s each on 16 vCPUs (AMD EPYC, Intel Xeon)."]}